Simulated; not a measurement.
{"formula": "RbInW2O8", "space_group": "P-3m1", "property": "effective masses", "method": {"name": "r²SCAN without spin–orbit coupling or phonons, as the bare bands' conductivity masses, averaged over each edge's carriers at 300 K", "program": "The DFT code and BoltzTraP2 26.3.1"}, "notes": ["A carrier's mass is the harmonic mean over directions.", "The distance to the next band is the least at one k-point, among the states within 0.1 eV of the edge.", "Spin–orbit coupling on its heavy atoms can change the masses markedly.", "Coordinates of k are in the reciprocal axes of the conventional cell.", "The remaining notes are on the crystal's structure and ground state.", "A real form can lie above another if it is made at high pressure or temperature. DFT can also misrank two forms, as r²SCAN puts rutile above anatase, and hcp Co above bcc.", "In a wide-gap oxide of Ti, V, Nb, Ta, Mo or W, the gap in r²SCAN is typically 0 to 15% below the measured edge of absorption, by our tests."], "caution": "Some of these results are doubtful; see the notes after them.", "values": {"electron_mass_mₑ": 5.9, "electron_masses_by_direction_mₑ": {"in the ab plane": 5.0, "along c": 9.2}, "electron_density_of_states_mass_mₑ": 14, "effective_density_of_conduction_states_at_300_K_per_cm3": 1.3e+21, "conduction_bottom_at": "near k = (0.4, 0, 0.38)", "distance_to_the_next_conduction_band_eV": 0.22, "hole_mass_mₑ": 3.7, "hole_masses_by_direction_mₑ": {"in the ab plane": 3.6, "along c": 3.9}, "hole_density_of_states_mass_mₑ": 10, "effective_density_of_valence_states_at_300_K_per_cm3": 8.1e+20, "valence_top_at": "M", "distance_to_the_next_valence_band_eV": 0.0}, "structure": {"cell": {"a": 5.875, "c": 7.584}, "sites": [["Rb", "1a", 0, 0, 0], ["In", "1b", 0, 0, 0.5], ["W", "2d", "1/3", "2/3", 0.2564], ["O", "2d", "1/3", "2/3", 0.0274], ["O", "6i", 0.1664, 0.8336, 0.3298]], "relaxed_in": "r²SCAN", "starting_structure": "a calculated one from the Materials Project"}, "ground_state": {"method": "r²SCAN", "program": "dft", "energy_above_hull_meV_per_atom": 18, "magnetic_order": "none"}, "notes_on_the_results": {"notes": ["The remaining notes are on the crystal's structure and ground state.", "Another structure of this formula, one built by analogy with a form of RbGdW₂O₈, in space group C2/c, lies 17 meV per atom below the crystal."], "on_the_method": {"known_error": "We have no test on bands as narrow as its electrons' and holes', whose masses depend strongly on the functional, and whose real carriers often hop as small polarons."}}, "run_times": {"this_property": ["r²SCAN single point with band energies, 2 runs (12 atoms, 48 k-points): 6 s (bands at 2 k-points) and 11 s (bands at 38 k-points) on 4 vCPUs (AMD EPYC).", "r²SCAN single point with band energies, 4 runs (12 atoms, 48 k-points): from 7 s (bands at 229 k-points) to 13 s (bands at 320 k-points) on 16 vCPUs (AMD EPYC), summing to 40 s.", "BoltzTraP2, band interpolation and Boltzmann transport (12 atoms, 9 bands, 491 irreducible k-points): 7 s on 4 vCPUs (AMD EPYC).", "Together these used 12 vCPU-minutes."]}}